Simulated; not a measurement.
{"material": "Ru on H-terminated diamond(111)", "family": "contacts to diamond", "design": {"semiconductor": "diamond", "face": "(111)", "contact": "Ru", "termination": "H"}, "name": "Ru on H-terminated diamond(111)", "semiconductor": "diamond", "semiconductor_face": "(111)", "contact": "Ru", "contact_structure": "hcp", "contact_space_group": "P6_3/mmc", "spin": "none, so any magnetic order is left out", "terminating_element": "H", "segregated_element": null, "method": "Periodic cells of alternating semiconductor and contact, each with two interfaces and its own orientation of the contact, which takes the strain. The learned potential PET-MAD chose each cell's endings and arrangement. Our DFT code then relaxed all but the semiconductor's middle in r²SCAN (PAW, 480 eV). A barrier joins r²SCAN's Fermi level to the bulk's HSE06 band edges through the electrostatic potential in that middle, with spin–orbit coupling in the valence edge. It and the interface energy are means of the cell's two interfaces. The interface energy is against the bulk semiconductor and the strained contact, whose strain energy is the learned potential's, at the chemical potentials given, which are in the middle of any range that is left free, and against the pure element for any added atoms. That with no reservoir has each cell at the potentials that favour it least, of those that the two crystals allow. A relaxation has settled once its forces are under 0.12 eV/Å and the next step promises under 0.03 eV, or once they are under 0.35 eV/Å and two steps have gained under 0.03 eV.", "check_against_measurements": {"summary": "This method failed its comparison with measurements on such contacts. Against published hole barriers of 38 contacts on bare or terminated diamond, it was 0.62 eV off (root mean square), and 0.31 eV too high on average. The difference between two contacts or terminations was 0.66 eV off, which ties with the 0.67 eV of predicting none. Compounds and interface energies are unchecked. That comparison came before terminated faces were made to keep their order, and a rerun of most of those cases was no better. The calculated gap is 5.30 eV, against a measured 5.47 (as quoted by Baumann and Nemanich, Journal of Applied Physics 83, 2072, 1998). So these values are this method's, and aren't known to be a real contact's.", "properties": {}}, "notes": ["with one cell, the barrier is that of the arrangement found, and another search could give a different one", "every interface is clean and at 0 K; the search lets the outer 3 to 4 Å of each crystal mix, which for a reactive metal can take up most or all of the contact, as that may be only 11 Å thick", "the search is short and can miss the lowest arrangement, and the barriers have no image lowering or band bending", "the k-mesh is shifted to leave out the zone's centre, so states at a band's very edge aren't sampled; a negative barrier means that the Fermi level lies in the band, and its size is rough", "VASP supplied the band edges' small steps from the k-mesh to the true extrema, and the spin–orbit shift", "each face has one terminating atom for each of its outer atoms, and the search favoured arrangements that keep that layer on it under the contact"], "electron_barrier_eV": 4.67, "hole_barrier_eV": 0.62, "hse06_band_gap_eV": 5.3, "interface_energy_J_per_m2": 2.07, "interface_energy_with_no_reservoir_J_per_m2": 2.07, "values_are": "means over the cells", "cells_without_a_result": 0, "barrier_standard_error_eV": 0.14, "barrier_standard_error_is": "from the 0.14 eV by which such a contact's cells usually scatter", "chemical_potentials_against_the_elements_eV": {"C": 0.0, "Ru": 0.0}, "cells": [{"contact_face": "(10-10)", "contact_strains_percent": [-0.9, -3.8], "area_angstrom2": 54.9, "formula": "C200H20Ru60", "electron_barrier_eV": 4.67, "hole_barrier_eV": 0.62, "interface_energy_J_per_m2": 2.07, "k_mesh": [4, 4, 1], "largest_force_eV_per_angstrom": 0.231, "relaxation_settled": true, "thickest_mixed_layer_angstrom": 0.0, "contact_atoms": 60, "contact_atoms_over_3.6_angstrom_from_the_semiconductors": 59, "structure_from_the_learned_potential": {"lattice_angstrom": [[-1.259, 6.541, 0.0], [-7.553, -4.361, 0.0], [1.519, -1.207, 38.665]], "species": ["Ru", "Ru", "Ru", "Ru", "Ru", "Ru", "Ru", "Ru", "Ru", "Ru", "Ru", "Ru", "Ru", "Ru", "Ru", "Ru", "Ru", "Ru", "Ru", "Ru", "H", "H", "H", "H", "H", "H", "H", "H", "H", "H", "C", "C", "C", "C", "C", "C", "C", "C", "C", "C", "C", "C", "C", "C", "C", "C", "C", "C", "C", "C", "C", "C", "C", "C", "C", "C", "C", "C", "C", "C", "C", "C", "C", "C", "C", "C", "C", "C", "C", "C", "C", "C", "C", "C", "C", "C", "C", "C", "C", "C", "C", "C", "C", "C", "C", "C", "C", "C", "C", "C", "C", "C", "C", "C", "C", "C", "C", "C", "C", "C", "C", "C", "C", "C", "C", "C", "C", "C", "C", "C", "C", "C", "C", "C", "C", "C", "C", "C", "C", "C", "C", "C", "C", "C", "C", "C", "C", "C", "C", "C", "C", "C", "C", "C", "C", "C", "C", "C", "C", "C", "C", "C", "C", "C", "C", "C", "C", "C", "C", "C", "C", "C", "C", "C", "C", "C", "C", "C", "C", "C", "C", "C", "C", "C", "C", "C", "C", "C", "C", "C", "C", "C", "C", "C", "C", "C", "C", "C", "C", "C", "C", "C", "C", "C", "C", "C", "C", "C", "C", "C", "C", "C", "C", "C", "C", "C", "C", "C", "C", "C", "C", "C", "C", "C", "C", "C", "C", "C", "C", "C", "C", "C", "C", "C", "C", "C", "C", "C", "C", "C", "C", "C", "C", "C", "C", "C", "C", "C", "C", "C", "H", "H", "H", "H", "H", "H", "H", "H", "H", "H", "Ru", "Ru", "Ru", "Ru", "Ru", "Ru", "Ru", "Ru", "Ru", "Ru", "Ru", "Ru", "Ru", "Ru", "Ru", "Ru", "Ru", "Ru", "Ru", "Ru", "Ru", "Ru", "Ru", "Ru", "Ru", "Ru", "Ru", "Ru", "Ru", "Ru", "Ru", "Ru", "Ru", "Ru", "Ru", "Ru", "Ru", "Ru", "Ru", "Ru"], "cartesian_positions_angstrom": [[-4.366, 2.209, -17.222], [-2.353, 0.465, -17.222], [-5.122, -2.588, -17.222], [-1.596, 5.262, -17.222], [-7.136, -0.843, -17.221], [-7.516, -3.24, -16.418], [-3.989, 4.608, -16.418], [-6.759, 1.556, -16.418], [-4.745, -0.188, -16.418], [-1.976, 2.864, -16.416], [-6.128, -1.718, -14.858], [-8.141, 0.027, -14.856], [-5.371, 3.079, -14.856], [-1.344, -0.406, -14.855], [-3.357, 1.336, -14.854], [-3.738, -1.065, -14.148], [-5.75, 0.68, -14.147], [-7.768, 2.425, -14.148], [-2.981, 3.738, -14.143], [-0.97, 1.992, -14.138], [-1.248, 2.167, -11.609], [-2.527, 4.359, -11.603], [-7.543, 0.013, -11.599], [-5.037, -0.0, -11.61], [-5.036, 4.363, -11.606], [-8.8, 2.182, -11.608], [-2.531, -0.001, -11.606], [-3.775, 2.185, -11.601], [-6.298, -2.185, -11.607], [-6.299, 2.181, -11.608], [-7.555, 0.002, -10.499], [-2.52, 4.358, -10.494], [-2.523, 0.0, -10.505], [-3.773, 2.186, -10.5], [-5.04, 4.363, -10.5], [-5.034, 0.002, -10.501], [-1.255, 2.174, -10.495], [-6.298, -2.182, -10.507], [-8.81, 2.181, -10.502], [-6.292, 2.182, -10.503], [-2.512, 2.904, -10.013], [-1.26, 0.72, -10.017], [-1.26, 5.089, -10.017], [-3.778, 0.732, -10.017], [-7.552, -1.452, -10.015], [-3.779, 5.088, -10.018], [-5.034, 2.907, -10.018], [-5.042, -1.453, -10.019], [-6.294, 0.728, -10.022], [-7.551, 2.906, -10.02], [-1.26, 5.086, -8.468], [-2.517, 2.907, -8.466], [-3.774, 0.734, -8.47], [-7.555, -1.455, -8.469], [-2.517, -1.453, -8.47], [-1.254, 0.73, -8.469], [-6.297, 0.725, -8.475], [-5.039, 2.905, -8.472], [-7.551, 2.911, -8.474], [-5.037, -1.453, -8.471], [-7.549, -2.907, -7.957], [-3.78, 3.632, -7.962], [-1.259, 3.632, -7.954], [-3.778, -0.722, -7.964], [-5.039, 1.452, -7.959], [-2.518, 5.817, -7.957], [-2.513, 1.453, -7.958], [-7.553, 1.456, -7.959], [-5.035, -2.905, -7.958], [-6.297, -0.727, -7.961], [-1.259, 3.636, -6.413], [-3.779, -0.729, -6.422], [-5.034, 1.455, -6.417], [-1.255, -0.722, -6.415], [-7.557, -2.902, -6.418], [-3.776, 3.636, -6.419], [-7.556, 1.453, -6.415], [-6.293, 3.634, -6.418], [-2.521, 1.454, -6.416], [-6.294, -0.726, -6.419], [-6.293, 2.181, -5.906], [-5.035, 0.001, -5.903], [-3.777, -2.181, -5.902], [-2.518, 4.364, -5.904], [-2.52, -0.002, -5.906], [-3.777, 2.183, -5.904], [-6.294, -2.181, -5.909], [-7.553, -0.001, -5.902], [-1.263, 2.182, -5.905], [-8.811, 2.189, -5.901], [-6.294, 2.178, -4.37], [-5.038, -0.002, -4.366], [-2.518, 4.362, -4.366], [-2.517, 0.003, -4.368], [-3.776, -2.182, -4.366], [-6.296, -2.18, -4.373], [-3.781, 2.179, -4.369], [-7.556, 0.001, -4.366], [-0.001, 0.004, -4.365], [-1.259, 2.186, -4.37], [-5.037, -1.456, -3.853], [-6.296, 0.727, -3.852], [-2.518, -1.451, -3.854], [-3.779, 0.726, -3.853], [-5.037, 2.906, -3.852], [-1.26, 0.733, -3.852], [-2.522, 2.906, -3.854], [-6.292, -3.633, -3.853], [-7.552, -1.452, -3.852], [-1.26, 5.092, -3.852], [-5.036, -1.454, -2.313], [-6.294, 0.727, -2.313], [-2.518, -1.454, -2.313], [-3.777, 0.727, -2.313], [-5.036, 2.907, -2.313], [-1.259, 0.727, -2.313], [-2.518, 2.907, -2.313], [-6.294, -3.634, -2.313], [-7.553, -1.454, -2.313], [-1.259, 5.088, -2.313], [-3.777, -0.727, -1.799], [-5.036, 1.454, -1.799], [-1.259, -0.727, -1.799], [-2.518, 1.454, -1.799], [-3.777, 3.634, -1.799], [-7.553, -2.907, -1.799], [-1.259, 3.634, -1.799], [-5.036, -2.907, -1.799], [-6.294, -0.727, -1.799], [-7.553, 1.454, -1.799], [-3.777, -0.727, -0.257], [-5.036, 1.454, -0.257], [-1.259, -0.727, -0.257], [-2.518, 1.454, -0.257], [-3.777, 3.634, -0.257], [-7.553, -2.907, -0.257], [-1.259, 3.634, -0.257], [-5.036, -2.907, -0.257], [-6.294, -0.727, -0.257], [-7.553, 1.454, -0.257], [-2.518, 0.0, 0.257], [-3.777, 2.18, 0.257], [-7.553, -4.361, 0.257], [-1.259, 2.18, 0.257], [-2.518, 4.361, 0.257], [-6.294, -2.18, 0.257], [-7.553, 0.0, 0.257], [-3.777, -2.18, 0.257], [-5.036, 0.0, 0.257], [-6.294, 2.18, 0.257], [-2.518, 0.0, 1.799], [-3.777, 2.18, 1.799], [-7.553, -4.361, 1.799], [-1.259, 2.18, 1.799], [-2.518, 4.361, 1.799], [-6.294, -2.18, 1.799], [-7.553, 0.0, 1.799], [-3.777, -2.18, 1.799], [-5.036, 0.0, 1.799], [-6.294, 2.18, 1.799], [-1.259, 0.727, 2.313], [-2.518, 2.907, 2.313], [-6.294, -3.634, 2.313], [-7.553, -1.454, 2.313], [-1.259, 5.088, 2.313], [-5.036, -1.454, 2.313], [-6.294, 0.727, 2.313], [-2.518, -1.454, 2.313], [-3.777, 0.727, 2.313], [-5.036, 2.907, 2.313], [-1.26, 0.727, 3.852], [-2.518, 2.907, 3.852], [-6.296, -3.634, 3.854], [-7.551, -1.452, 3.852], [-1.259, 5.088, 3.853], [-5.034, -1.452, 3.852], [-6.293, 0.729, 3.852], [-2.519, -1.455, 3.852], [-3.776, 0.727, 3.853], [-5.036, 2.909, 3.853], [-1.258, 3.633, 4.367], [-2.518, 1.455, 4.369], [-7.552, 1.453, 4.366], [-6.292, -0.724, 4.367], [-1.26, -0.728, 4.366], [-7.554, -2.906, 4.365], [-6.296, 3.636, 4.365], [-5.035, 1.454, 4.366], [-3.776, 3.634, 4.367], [-3.776, -0.727, 4.369], [-7.556, 1.455, 5.903], [-1.261, 3.635, 5.904], [-2.518, 5.815, 5.904], [-7.555, -2.905, 5.9], [-6.296, 3.632, 5.903], [-2.521, 1.455, 5.906], [-3.78, 3.634, 5.904], [-6.298, -0.727, 5.904], [-5.038, 1.452, 5.904], [-3.78, -0.725, 5.907], [-0.001, 0.002, 6.417], [-1.26, 2.181, 6.416], [-2.521, 4.361, 6.415], [-2.519, -0.0, 6.415], [-7.557, 0.002, 6.416], [-3.78, 2.181, 6.417], [-3.78, -2.182, 6.418], [-6.295, -2.181, 6.416], [-5.04, -0.001, 6.421], [-6.296, 2.18, 6.42], [-2.519, 4.363, 7.961], [-2.518, 0.001, 7.959], [-7.554, -4.362, 7.963], [-1.262, 2.181, 7.962], [-7.555, -0.0, 7.962], [-6.294, 2.182, 7.968], [-6.298, -2.176, 7.964], [-3.772, 2.18, 7.965], [-5.035, -0.002, 7.971], [-3.776, -2.181, 7.968], [-6.297, 0.726, 8.444], [-1.26, 0.726, 8.44], [-1.262, 5.087, 8.442], [-2.517, 2.91, 8.445], [-7.559, -1.452, 8.442], [-3.774, 0.727, 8.446], [-5.037, -1.456, 8.447], [-7.556, 2.91, 8.44], [-2.517, -1.452, 8.447], [-5.032, 2.905, 8.445], [-6.296, 0.728, 9.546], [-1.259, 0.724, 9.545], [-6.297, -3.63, 9.542], [-2.511, 2.913, 9.545], [-3.769, 5.092, 9.548], [-7.556, -1.448, 9.549], [-1.262, 5.092, 9.553], [-3.762, 0.734, 9.555], [-5.04, -1.46, 9.558], [-5.024, 2.902, 9.562], [-4.863, 2.745, 12.024], [-5.614, -2.049, 12.033], [-2.849, 0.995, 12.035], [-2.088, 5.792, 12.039], [-7.631, -0.312, 12.04], [-5.241, 0.351, 12.749], [-0.456, 1.654, 12.749], [-7.253, 2.093, 12.749], [-3.225, -1.399, 12.749], [-2.472, 3.398, 12.751], [-5.867, 3.616, 14.302], [-1.84, 0.128, 14.304], [-1.084, 4.924, 14.304], [-6.623, -1.181, 14.304], [-3.855, 1.873, 14.304], [-3.477, 4.272, 15.108], [-4.232, -0.525, 15.108], [-6.247, 1.219, 15.109], [-1.464, 2.528, 15.109], [-7.002, -3.578, 15.109], [-5.618, -2.05, 16.682], [-7.632, -0.306, 16.682], [-2.849, 1.002, 16.682], [-2.093, 5.799, 16.682], [-4.863, 2.746, 16.681], [-5.241, 0.349, 17.486], [-7.256, 2.094, 17.487], [-2.472, 3.402, 17.486], [-0.458, 1.658, 17.486], [-3.227, -1.395, 17.486], [-6.625, -1.178, 19.067], [-1.086, 4.927, 19.068], [-3.855, 1.874, 19.067], [-1.841, 0.13, 19.067], [-5.869, 3.618, 19.068], [-6.248, 1.222, 19.871], [-7.003, -3.575, 19.872], [-3.478, 4.274, 19.872], [-1.464, 2.53, 19.872], [-4.234, -0.523, 19.871]]}, "structure_relaxed_in_r2scan": {"lattice_angstrom": [[-1.259, 6.541, 0.0], [-7.553, -4.361, 0.0], [1.52, -1.207, 38.729]], "species": ["Ru", "Ru", "Ru", "Ru", "Ru", "Ru", "Ru", "Ru", "Ru", "Ru", "Ru", "Ru", "Ru", "Ru", "Ru", "Ru", "Ru", "Ru", "Ru", "Ru", "H", "H", "H", "H", "H", "H", "H", "H", "H", "H", "C", "C", "C", "C", "C", "C", "C", "C", "C", "C", "C", "C", "C", "C", "C", "C", "C", "C", "C", "C", "C", "C", "C", "C", "C", "C", "C", "C", "C", "C", "C", "C", "C", "C", "C", "C", "C", "C", "C", "C", "C", "C", "C", "C", "C", "C", "C", "C", "C", "C", "C", "C", "C", "C", "C", "C", "C", "C", "C", "C", "C", "C", "C", "C", "C", "C", "C", "C", "C", "C", "C", "C", "C", "C", "C", "C", "C", "C", "C", "C", "C", "C", "C", "C", "C", "C", "C", "C", "C", "C", "C", "C", "C", "C", "C", "C", "C", "C", "C", "C", "C", "C", "C", "C", "C", "C", "C", "C", "C", "C", "C", "C", "C", "C", "C", "C", "C", "C", "C", "C", "C", "C", "C", "C", "C", "C", "C", "C", "C", "C", "C", "C", "C", "C", "C", "C", "C", "C", "C", "C", "C", "C", "C", "C", "C", "C", "C", "C", "C", "C", "C", "C", "C", "C", "C", "C", "C", "C", "C", "C", "C", "C", "C", "C", "C", "C", "C", "C", "C", "C", "C", "C", "C", "C", "C", "C", "C", "C", "C", "C", "C", "C", "C", "C", "C", "C", "C", "C", "C", "C", "C", "C", "C", "C", "C", "C", "C", "C", "C", "C", "H", "H", "H", "H", "H", "H", "H", "H", "H", "H", "Ru", "Ru", "Ru", "Ru", "Ru", "Ru", "Ru", "Ru", "Ru", "Ru", "Ru", "Ru", "Ru", "Ru", "Ru", "Ru", "Ru", "Ru", "Ru", "Ru", "Ru", "Ru", "Ru", "Ru", "Ru", "Ru", "Ru", "Ru", "Ru", "Ru", "Ru", "Ru", "Ru", "Ru", "Ru", "Ru", "Ru", "Ru", "Ru", "Ru"], "cartesian_positions_angstrom": [[-4.369, 2.208, -17.234], [-2.354, 0.464, -17.233], [-5.124, -2.589, -17.234], [-1.6, 5.261, -17.234], [-7.138, -0.845, -17.233], [-7.515, -3.243, -16.426], [-3.99, 4.607, -16.427], [-6.76, 1.554, -16.426], [-4.746, -0.19, -16.428], [-1.977, 2.863, -16.428], [-6.131, -1.717, -14.872], [-8.146, 0.027, -14.872], [-5.376, 3.081, -14.875], [-1.347, -0.406, -14.874], [-3.362, 1.338, -14.873], [-3.74, -1.063, -14.128], [-5.752, 0.682, -14.13], [-7.77, 2.424, -14.126], [-2.984, 3.739, -14.123], [-0.973, 1.992, -14.123], [-1.256, 2.178, -11.623], [-2.522, 4.36, -11.626], [-7.552, 0.004, -11.613], [-5.038, 0.0, -11.619], [-5.036, 4.362, -11.616], [-8.806, 2.179, -11.62], [-2.523, 0.012, -11.618], [-3.78, 2.188, -11.617], [-6.299, -2.179, -11.618], [-6.299, 2.184, -11.614], [-7.554, -0.0, -10.509], [-2.52, 4.362, -10.513], [-2.52, 0.004, -10.512], [-3.778, 2.185, -10.512], [-5.035, 4.365, -10.506], [-5.038, 0.004, -10.506], [-1.258, 2.179, -10.508], [-6.296, -2.182, -10.514], [-8.81, 2.18, -10.511], [-6.296, 2.181, -10.505], [-2.518, 2.909, -10.032], [-1.258, 0.725, -10.026], [-1.261, 5.088, -10.028], [-3.78, 0.731, -10.027], [-7.554, -1.455, -10.027], [-3.777, 5.092, -10.026], [-5.039, 2.91, -10.028], [-5.038, -1.451, -10.027], [-6.297, 0.729, -10.023], [-7.555, 2.907, -10.024], [-1.261, 5.089, -8.474], [-2.516, 2.907, -8.479], [-3.776, 0.726, -8.474], [-7.553, -1.451, -8.474], [-2.515, -1.454, -8.474], [-1.257, 0.727, -8.472], [-6.295, 0.727, -8.471], [-5.032, 2.905, -8.474], [-7.553, 2.91, -8.473], [-5.034, -1.452, -8.473], [-7.554, -2.904, -7.966], [-3.774, 3.634, -7.964], [-1.26, 3.634, -7.963], [-3.774, -0.728, -7.962], [-5.034, 1.452, -7.962], [-2.518, 5.816, -7.959], [-2.516, 1.454, -7.965], [-7.555, 1.455, -7.961], [-5.033, -2.907, -7.966], [-6.294, -0.727, -7.959], [-1.26, 3.633, -6.422], [-3.776, -0.727, -6.42], [-5.034, 1.453, -6.422], [-1.259, -0.726, -6.417], [-7.554, -2.908, -6.424], [-3.775, 3.632, -6.423], [-7.552, 1.453, -6.418], [-6.293, 3.63, -6.424], [-2.52, 1.452, -6.424], [-6.292, -0.727, -6.417], [-6.292, 2.178, -5.908], [-5.033, 0.001, -5.907], [-3.776, -2.183, -5.912], [-2.517, 4.36, -5.91], [-2.518, 0.001, -5.908], [-3.776, 2.18, -5.908], [-6.293, -2.184, -5.91], [-7.555, -0.002, -5.907], [-1.261, 2.179, -5.913], [-8.811, 2.181, -5.906], [-6.291, 2.18, -4.365], [-5.034, 0.002, -4.364], [-2.521, 4.36, -4.366], [-2.52, 0.002, -4.364], [-3.778, -2.182, -4.368], [-6.289, -2.182, -4.365], [-3.776, 2.181, -4.366], [-7.554, -0.002, -4.362], [0.003, 0.001, -4.362], [-1.261, 2.178, -4.369], [-5.032, -1.452, -3.853], [-6.295, 0.726, -3.853], [-2.52, -1.453, -3.853], [-3.777, 0.73, -3.852], [-5.033, 2.906, -3.853], [-1.258, 0.725, -3.855], [-2.519, 2.906, -3.854], [-6.29, -3.635, -3.853], [-7.553, -1.459, -3.855], [-1.261, 5.086, -3.854], [-5.036, -1.454, -2.313], [-6.294, 0.727, -2.313], [-2.518, -1.454, -2.313], [-3.777, 0.727, -2.313], [-5.036, 2.907, -2.313], [-1.259, 0.727, -2.313], [-2.518, 2.907, -2.313], [-6.294, -3.634, -2.313], [-7.553, -1.454, -2.313], [-1.259, 5.088, -2.313], [-3.777, -0.727, -1.799], [-5.036, 1.454, -1.799], [-1.259, -0.727, -1.799], [-2.518, 1.454, -1.799], [-3.777, 3.634, -1.799], [-7.553, -2.907, -1.799], [-1.259, 3.634, -1.799], [-5.036, -2.907, -1.799], [-6.294, -0.727, -1.799], [-7.553, 1.454, -1.799], [-3.777, -0.727, -0.257], [-5.036, 1.454, -0.257], [-1.259, -0.727, -0.257], [-2.518, 1.454, -0.257], [-3.777, 3.634, -0.257], [-7.553, -2.907, -0.257], [-1.259, 3.634, -0.257], [-5.036, -2.907, -0.257], [-6.294, -0.727, -0.257], [-7.553, 1.454, -0.257], [-2.518, 0.0, 0.257], [-3.777, 2.18, 0.257], [-7.553, -4.361, 0.257], [-1.259, 2.18, 0.257], [-2.518, 4.361, 0.257], [-6.294, -2.18, 0.257], [-7.553, 0.0, 0.257], [-3.777, -2.18, 0.257], [-5.036, 0.0, 0.257], [-6.294, 2.18, 0.257], [-2.518, 0.0, 1.799], [-3.777, 2.18, 1.799], [-7.553, -4.361, 1.799], [-1.259, 2.18, 1.799], [-2.518, 4.361, 1.799], [-6.294, -2.18, 1.799], [-7.553, 0.0, 1.799], [-3.777, -2.18, 1.799], [-5.036, 0.0, 1.799], [-6.294, 2.18, 1.799], [-1.259, 0.727, 2.313], [-2.518, 2.907, 2.313], [-6.294, -3.634, 2.313], [-7.553, -1.454, 2.313], [-1.259, 5.088, 2.313], [-5.036, -1.454, 2.313], [-6.294, 0.727, 2.313], [-2.518, -1.454, 2.313], [-3.777, 0.727, 2.313], [-5.036, 2.907, 2.313], [-1.26, 0.726, 3.854], [-2.518, 2.907, 3.853], [-6.296, -3.634, 3.854], [-7.557, -1.454, 3.852], [-1.259, 5.086, 3.853], [-5.036, -1.454, 3.854], [-6.296, 0.726, 3.854], [-2.517, -1.454, 3.854], [-3.778, 0.725, 3.854], [-5.037, 2.907, 3.855], [-1.261, 3.634, 4.366], [-2.52, 1.453, 4.364], [-7.555, 1.453, 4.367], [-6.298, -0.729, 4.367], [-1.258, -0.727, 4.366], [-7.556, -2.907, 4.365], [-6.296, 3.634, 4.367], [-5.036, 1.452, 4.365], [-3.777, 3.633, 4.366], [-3.776, -0.728, 4.367], [-7.551, 1.452, 5.911], [-1.258, 3.635, 5.909], [-2.514, 5.814, 5.909], [-7.551, -2.908, 5.908], [-6.292, 3.633, 5.912], [-2.514, 1.453, 5.908], [-3.774, 3.634, 5.911], [-6.292, -0.729, 5.913], [-5.033, 1.451, 5.91], [-3.774, -0.728, 5.912], [0.002, 0.001, 6.418], [-1.256, 2.181, 6.418], [-2.516, 4.362, 6.419], [-2.514, 0.001, 6.419], [-7.553, -0.002, 6.42], [-3.775, 2.179, 6.418], [-3.774, -2.182, 6.421], [-6.294, -2.184, 6.421], [-5.034, -0.002, 6.422], [-6.292, 2.178, 6.422], [-2.518, 4.358, 7.97], [-2.516, -0.004, 7.97], [-7.555, -4.363, 7.969], [-1.259, 2.178, 7.97], [-7.554, -0.002, 7.97], [-6.296, 2.178, 7.974], [-6.296, -2.183, 7.971], [-3.776, 2.178, 7.971], [-5.035, 0.001, 7.974], [-3.775, -2.182, 7.975], [-6.296, 0.725, 8.459], [-1.258, 0.726, 8.45], [-1.259, 5.087, 8.448], [-2.516, 2.905, 8.454], [-7.554, -1.454, 8.451], [-3.772, 0.725, 8.452], [-5.038, -1.456, 8.454], [-7.555, 2.905, 8.456], [-2.515, -1.456, 8.46], [-5.036, 2.904, 8.45], [-6.293, 0.725, 9.564], [-1.256, 0.726, 9.559], [-6.293, -3.636, 9.561], [-2.508, 2.907, 9.558], [-3.774, 5.084, 9.564], [-7.554, -1.449, 9.561], [-1.259, 5.089, 9.562], [-3.767, 0.727, 9.564], [-5.038, -1.457, 9.568], [-5.035, 2.904, 9.569], [-4.865, 2.746, 12.027], [-5.616, -2.046, 12.03], [-2.852, 0.999, 12.03], [-2.092, 5.798, 12.036], [-7.632, -0.309, 12.037], [-5.241, 0.35, 12.779], [-0.458, 1.655, 12.78], [-7.255, 2.094, 12.777], [-3.227, -1.399, 12.778], [-2.472, 3.399, 12.776], [-5.871, 3.619, 14.332], [-1.842, 0.129, 14.329], [-1.087, 4.926, 14.331], [-6.626, -1.178, 14.33], [-3.856, 1.874, 14.33], [-3.479, 4.272, 15.137], [-4.234, -0.525, 15.138], [-6.248, 1.22, 15.138], [-1.465, 2.527, 15.138], [-7.004, -3.577, 15.138], [-5.618, -2.051, 16.718], [-7.632, -0.307, 16.718], [-2.849, 1.001, 16.718], [-2.094, 5.798, 16.717], [-4.863, 2.746, 16.716], [-5.241, 0.347, 17.53], [-7.255, 2.091, 17.53], [-2.471, 3.4, 17.53], [-0.457, 1.655, 17.53], [-3.226, -1.397, 17.53], [-6.626, -1.178, 19.101], [-1.087, 4.927, 19.1], [-3.857, 1.874, 19.1], [-1.842, 0.13, 19.1], [-5.871, 3.618, 19.1], [-6.249, 1.22, 19.913], [-7.004, -3.577, 19.915], [-3.479, 4.272, 19.914], [-1.465, 2.528, 19.913], [-4.234, -0.525, 19.914]]}}], "run_times": ["structure search with the learned potential PET-MAD, 5 runs (112 to 280 atoms): 969 to 2,335 s each on 16 vCPUs (AMD EPYC).", "r²SCAN relaxation in our DFT code (280 atoms): 384 s on 16 vCPUs (AMD EPYC).", "r²SCAN single point in our DFT code (280 atoms): 1,368 s on 16 vCPUs (AMD EPYC)."]}